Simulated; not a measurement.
{"formula": "GeSi7O16", "space_group": "P3_121", "property": "core-level shift in X-ray photoemission", "of": {"line": "Ge 3d", "reference": "germanium, in space group 227"}, "method": {"name": "r²SCAN without spin–orbit coupling, with a core electron taken out of one atom in a supercell of 72 atoms, and the valence electrons relaxed (ΔSCF). Our own script subtracts the reference crystal's result", "program": "VASP 6.6.1, with our DFT code and pydefect 0.10.1 for a charged supercell's images", "known_error": "In our tests on 16 lines of oxides with a gap, 11 shifts were 0.4 to 1.5 eV above the measured ones, by 1.1 on average, and the others, which were Ti's and those of the narrow-gap Bi₂O₂Se, were up to 0.8 below them."}, "notes": ["The hole leaves the supercell charged. The screening part includes a correction of +0.86 eV for its periodic images, with the electrons' permittivity of 2.4 to 2.5 that our DFT code gives in r²SCAN.", "Where Ge is bonded to oxygen or fluorine, as here, its line is less sure than usual. In our tests on oxides, a second code's shifts differed from VASP's by 0.3 to 0.5 eV.", "Counted from the valence band's top, as the known error's measurements of such crystals are too, a shift tells as much of that top as of the atom's charge. Counted from the Fermi level, as most spectra are, the line would lie higher by up to that top's real distance from the conduction band. The top is r²SCAN's, whose error differs between kinds of state, so a small shift between two crystals with unlike tops may be the functional's.", "The reference is counted from its valence band's top, so the shift is higher than it would be from its Fermi level, by up to its gap. The reference's hole is corrected for its periodic images, and that is subtracted with it.", "A positive shift is a higher binding energy than the reference's. The initial-state part is from the level's depth in the ground state, and the screening part is positive where the hole is screened less well than in the reference. Satellites, vibrations and surfaces are left out.", "The level's depth is from the crystal's own cell, and the screening part from two runs of the supercell with the same settings, with the hole and without. There the hole's atom is a species of its own, and the others may have softer PAW files.", "The reference was calculated at its measured structure.", "The remaining notes are on the crystal's structure and ground state.", "The gap in r²SCAN is typically 20 to 30% too narrow, by our tests."], "structure": {"cell": {"a": 9.863, "c": 10.869}, "sites": [["Ge", "3a", 0.2342, 0, "1/3"], ["Si", "3a", 0.7353, 0, "1/3"], ["Si", "3b", 0.236, 0, "5/6"], ["Si", "3b", 0.7286, 0, "5/6"], ["Si", "6c", 0.2319, 0.5015, 0.3364], ["Si", "6c", 0.2345, 0.501, 0.8372], ["O", "6c", 0.0569, 0.8515, 0.28], ["O", "6c", 0.0657, 0.3689, 0.7857], ["O", "6c", 0.0721, 0.3667, 0.2747], ["O", "6c", 0.0735, 0.8663, 0.7739], ["O", "6c", 0.1336, 0.7057, 0.6092], ["O", "6c", 0.1417, 0.7081, 0.1136], ["O", "6c", 0.2057, 0.6379, 0.3937], ["O", "6c", 0.2106, 0.6373, 0.8961]], "relaxed_in": "r²SCAN", "starting_structure": "an ordered model of a disordered alloy, made by putting other elements into a structure from the Materials Project or the Crystallography Open Database and relaxing it with the learned potential PET-OMat"}, "values": {"binding_energy_from_the_valence_band_top_eV": 28.85, "binding_energy_shift_eV": -0.51, "initial_state_part_eV": -2.22, "screening_part_eV": 1.71, "counted_from": "the valence band's top", "reference_counted_from": "the valence band's top"}, "ground_state": {"method": "r²SCAN", "program": "our DFT code", "energy_above_hull_meV_per_atom": 13, "magnetic_order": "none"}, "run_times": {"this_property": ["Our DFT code, r²SCAN DFPT permittivity and Born charges with their ground state (72 atoms, 18 k-points, further k-points of its own for the field's response): 1.7 min on 16 vCPUs (AMD EPYC).", "Our DFT code, r²SCAN DFPT permittivity and Born charges with their ground state (2 atoms, 9×9×9 k-mesh, further k-points of its own for the field's response): 6 s on 4 vCPUs (AMD EPYC).", "pydefect, image-charge correction, 2 runs: 2 to 3 s each on 4 vCPUs.", "Its runs, timed or not, include those on its reference."]}}